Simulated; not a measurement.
{"formula": "AgSc5Se8", "space_group": "F-43m", "property": "Bader charges", "method": {"name": "r²SCAN+rVV10, with Bader's analysis of the density", "program": "our DFT code", "known_error": "In our tests on over 100 crystals, our DFT code's and VASP's mean charges of an element differed by 0.01 e in the median, and by about 0.3 e at most, in perchlorates, where our DFT code's match a calculation with all the electrons."}, "notes": ["Sites are numbered by element in the order of the structure's list, and are given only where an element's atoms differ by 0.05 e or more.", "A Bader charge is not an oxidation state: in a salt it's usually smaller, and in an alloy it also counts how the atoms share the space.", "Our own script averages the atoms' charges, and gives any maximum of the density on a bond between two like atoms of a non-metal or metalloid to those atoms.", "The remaining notes are on the crystal's structure and ground state.", "r²SCAN+rVV10 puts Cu's and Ag's filled d levels too high, so such a compound's gap is typically 0.6 to 1.1 eV too narrow, and can close."], "structure": {"cell": {"a": 11.191}, "sites": [["Ag", "4a", 0, 0, 0], ["Sc", "4c", 0.25, 0.25, 0.25], ["Sc", "16e", 0.63, 0.63, 0.63], ["Se", "16e", 0.3827, 0.3827, 0.3827], ["Se", "16e", 0.8666, 0.8666, 0.8666]], "relaxed_in": "r²SCAN+rVV10", "starting_structure": "a calculated one from the Alexandria database"}, "values": {"mean_charges_e": {"Ag": 0.37, "Sc": 1.81, "Se": -1.18}, "charges_of_unlike_sites_e": {"Se1": -1.25, "Se2": -1.11}, "mean_basin_volumes_Å3": {"Ag": 23.1, "Sc": 11.2, "Se": 33.9}}, "ground_state": {"method": "r²SCAN+rVV10", "program": "our DFT code", "energy_above_hull_meV_per_atom": 58, "magnetic_order": "none"}, "run_times": {"this_property": ["Our DFT code, r²SCAN+rVV10 single point with Bader charges (14 atoms, 5×5×5 k-mesh): 46 s on 4 vCPUs (AMD EPYC)."]}}